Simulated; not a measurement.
{"formula": "Y3Rh3Ga8", "space_group": "Immm", "property": "phonon spectrum", "method": {"name": "harmonic phonons by finite displacements in r²SCAN", "program": "The DFT code for the forces and phonopy 4.13 for the interpolation, with our own scripts for the force constants and sums", "known_error": "In our tests on crystals that r²SCAN makes metals without moments, the entropy at 298 K was typically 2% from the measured one and at worst 13% too low (13 crystals), the highest optical frequency at Γ, without any longitudinal shift, typically 4% and at worst 14% (14), and the zone's boundary wasn't tested."}, "notes": ["The force constants are from frozen waves at 12 distinct wavevectors, on a superlattice that is at least 16 Å across.", "The k-mesh stands for a supercell 39 Å across, and not the 48 or more that we aim at in a metal, to keep within our limits on one calculation's memory and time.", "The electrons are smeared by 0.15 eV, which weakens any anomaly that comes from the Fermi surface.", "The sums over the modes are given whether or not the crystal survives to each temperature, and leave out anharmonicity, thermal expansion and the electrons' part.", "The k-points can move a metal's low modes far: in our tests a denser mesh raised one by half in one metal, and made a large imaginary one real in another.", "An instability that the Fermi surface causes between the calculated wavevectors could be missed, as could a weak one to a uniform strain.", "The Debye temperature is that of a Debye spectrum with the same mean frequency, and can lie far from the usual one, which rests on the sound waves.", "The dispersion's lines are in the reciprocal axes of the conventional cell, and run from Γ up to the wave that doubles the primitive cell.", "Wavevectors q are in the reciprocal axes of the conventional cell."], "values": {"has_imaginary_modes": false, "highest_frequency_cm-1": 258, "optical_frequencies_at_gamma_cm-1": [78, 84, 93, 95, 102, 103, 105, 110, 110, 121, 123, 125, 128, 131, 131, 131, 133, 135, 141, 143, 146, 159, 164, 166, 167, 170, 177, 185, 191, 192, 194, 214, 221, 223, 223, 226, 234, 237, 241], "frequencies_at_zone_boundary_cm-1": {"q = (0, 1/2, 1/2)": [46, 53, 55, 70, 80, 96, 97, 99, 105, 106, 108, 109, 111, 120, 120, 122, 128, 130, 131, 137, 140, 143, 144, 149, 149, 150, 170, 170, 174, 183, 184, 189, 192, 205, 210, 214, 219, 221, 228, 235, 238, 242], "q = (0, 0, 1)": [56, 68, 80, 82, 85, 87, 88, 89, 104, 105, 109, 114, 116, 117, 120, 122, 122, 131, 132, 134, 143, 146, 147, 151, 151, 153, 163, 169, 172, 180, 180, 181, 192, 204, 213, 215, 217, 223, 224, 236, 238, 243], "q = (1/2, 1/2, 0)": [70, 87, 88, 88, 93, 96, 102, 103, 105, 106, 110, 113, 113, 116, 124, 126, 128, 133, 134, 146, 146, 150, 152, 154, 155, 160, 169, 174, 175, 178, 184, 185, 189, 193, 197, 202, 215, 224, 231, 243, 251, 258], "q = (1/2, 0, 1/2)": [74, 78, 88, 91, 97, 98, 101, 106, 107, 107, 108, 111, 115, 116, 121, 123, 128, 129, 130, 146, 146, 152, 154, 154, 158, 161, 166, 176, 177, 178, 179, 185, 186, 197, 197, 203, 210, 221, 238, 246, 247, 256]}, "dispersion_cm-1": {"(ζ, 0, 0)": {"ζ = 0": [0, 0, 0, 78, 84, 93, 95, 102, 103, 105, 110, 110, 121, 123, 125, 128, 131, 131, 131, 133, 135, 141, 143, 146, 159, 164, 166, 167, 170, 177, 185, 191, 192, 194, 214, 221, 223, 223, 226, 234, 237, 241], "ζ = 1/2": [75, 84, 87, 89, 90, 100, 100, 104, 108, 109, 110, 111, 112, 117, 122, 126, 129, 129, 129, 145, 148, 149, 150, 153, 160, 163, 171, 175, 176, 178, 181, 183, 184, 197, 197, 200, 211, 221, 238, 246, 247, 256], "ζ = 1": [56, 68, 80, 82, 85, 87, 88, 89, 104, 105, 109, 114, 116, 117, 120, 122, 122, 131, 132, 134, 143, 146, 147, 151, 151, 153, 163, 169, 172, 180, 180, 181, 192, 204, 213, 215, 217, 223, 224, 236, 238, 243]}, "(0, ζ, 0)": {"ζ = 0": [0, 0, 0, 78, 84, 93, 95, 102, 103, 105, 110, 110, 121, 123, 125, 128, 131, 131, 131, 133, 135, 141, 143, 146, 159, 164, 166, 167, 170, 177, 185, 191, 192, 194, 214, 221, 223, 223, 226, 234, 237, 241], "ζ = 1/2": [45, 45, 65, 77, 78, 81, 96, 98, 98, 108, 110, 113, 115, 119, 122, 124, 130, 133, 133, 134, 141, 142, 142, 144, 152, 154, 163, 167, 179, 184, 184, 189, 190, 206, 210, 213, 219, 221, 228, 235, 238, 242], "ζ = 1": [56, 68, 80, 82, 85, 87, 88, 89, 104, 105, 109, 114, 116, 117, 120, 122, 122, 131, 132, 134, 143, 146, 147, 151, 151, 153, 163, 169, 172, 180, 180, 181, 192, 204, 213, 215, 217, 223, 224, 236, 238, 243]}, "(0, 0, ζ)": {"ζ = 0": [0, 0, 0, 78, 84, 93, 95, 102, 103, 105, 110, 110, 121, 123, 125, 128, 131, 131, 131, 133, 135, 141, 143, 146, 159, 164, 166, 167, 170, 177, 185, 191, 192, 194, 214, 221, 223, 223, 226, 234, 237, 241], "ζ = 1/2": [35, 42, 61, 83, 85, 86, 90, 91, 101, 108, 108, 114, 118, 120, 120, 125, 129, 132, 137, 138, 138, 140, 143, 146, 157, 157, 162, 170, 173, 176, 182, 188, 193, 198, 213, 219, 220, 222, 225, 235, 237, 242], "ζ = 1": [56, 68, 80, 82, 85, 87, 88, 89, 104, 105, 109, 114, 116, 117, 120, 122, 122, 131, 132, 134, 143, 146, 147, 151, 151, 153, 163, 169, 172, 180, 180, 181, 192, 204, 213, 215, 217, 223, 224, 236, 238, 243]}}, "density_of_states": {"bin_width_cm-1": 20, "percent_of_modes": [0, 0, 2, 5, 11, 15, 14, 14, 10, 10, 8, 5, 6]}, "mean_frequency_cm-1": 149, "mean_frequency_by_element_cm-1": {"Y": 130, "Rh": 146, "Ga": 158}, "debye_temperature_of_the_mean_frequency_K": 286, "widest_gap_cm-1": 0, "zero_point_energy_meV_per_atom": 27.7, "vibrational_free_energy_meV_per_atom": {"50 K": 27, "100 K": 23, "200 K": 3, "298 K": -28, "600 K": -169, "1000 K": -414}, "vibrational_entropy_J_per_K_mol_atoms": {"50 K": 3.3, "100 K": 12.1, "200 K": 26.1, "298 K": 35.3, "600 K": 52.3, "1000 K": 65.0}, "isochoric_heat_capacity_J_per_K_mol_atoms": {"50 K": 7.8, "100 K": 17.1, "200 K": 22.5, "298 K": 23.8, "600 K": 24.6, "1000 K": 24.8}, "isochoric_specific_heat_at_298_K_J_per_g_K": 0.294, "mean_on_site_force_constant_N_per_m": {"Y": 96, "Rh": 145, "Ga": 114}, "rms_displacement_along_one_axis_at_298_K_Å": {"Y": 0.083, "Rh": 0.075, "Ga": 0.084}, "rms_displacement_along_one_axis_at_0_K_Å": {"Y": 0.04, "Rh": 0.036, "Ga": 0.042}, "rms_displacement_by_axis_at_298_K_Å": {"Y": {"a": 0.082, "b": 0.083, "c": 0.084}, "Rh": {"a": 0.073, "b": 0.081, "c": 0.069}, "Ga": {"a": 0.081, "b": 0.086, "c": 0.084}}}, "structure": {"cell": {"a": 4.171, "b": 9.724, "c": 12.303}, "sites": [["Y", "2a", 0, 0, 0], ["Y", "4i", 0, 0, 0.3285], ["Rh", "2d", 0.5, 0, 0.5], ["Rh", "4h", 0, 0.2236, 0.5], ["Ga", "8l", 0, 0.2832, 0.122], ["Ga", "8l", 0, 0.3688, 0.3297]], "relaxed_in": "r²SCAN", "starting_structure": "a calculated one from the Materials Project"}, "ground_state": {"method": "r²SCAN", "program": "dft", "energy_above_hull_meV_per_atom": 43, "magnetic_order": "none"}, "notes_on_the_results": {"notes": ["The zone's boundary is listed only where a wave doubles the cell. The softest mode there has 43% of its kinetic energy on Ga, 42% on Rh and 15% on Y.", "The spectrum has no gap wider than 6 cm⁻¹."]}, "run_times": {"this_property": ["r²SCAN single point (14 atoms, 192 k-points): 39 s on 4 vCPUs (Intel Xeon).", "r²SCAN single point, 136 runs: from 24 s (14 atoms, 192 k-points) to 3.9 min (56 atoms, 48 k-points) on 16 vCPUs, summing to 4.5 h.", "phonopy, phonon spectrum and thermal properties from given force constants (14 atoms): 3 s on 4 vCPUs (Intel Xeon).", "phonopy, phonon density of states from given force constants (14 atoms): 2 s on 4 vCPUs (Intel Xeon).", "phonopy, phonon dispersion from given force constants (14 atoms): 1 s on 4 vCPUs (Intel Xeon).", "Together these used 72 vCPU-hours."]}}